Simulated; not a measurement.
{"formula": "NaFe4Mo5O20", "space_group": "P-1", "property": "a calculation that gave no result", "of": {"calculation": "magnetocrystalline anisotropy", "settings": {"functional": "r2SCAN", "self-consistent": false}}, "method": {"name": "magnetocrystalline anisotropy, for the crystal as relaxed in r²SCAN+U (U = 2.5 eV on Fe and 2.7 eV on Mo)", "program": "dft"}, "notes": ["The remaining notes are on the crystal's structure and ground state.", "In our tests on oxides, the gap in r²SCAN with a U missed measured ones by 0.5 eV on average, and was about as often too wide as too narrow.", "r²SCAN+U can choose the wrong magnetic order, or give one to a crystal that really has none."], "caution": "The crystal's structure or ground state is in some doubt; see the notes after the results.", "structure": {"cell": {"a": 6.935, "b": 7.042, "c": 18.01, "alpha": 86.48, "beta": 88.05, "gamma": 78.77}, "sites": [["Na", "2i", 0.1472, 0.339, 0.2646], ["Fe", "2i", 0.1726, 0.0782, 0.1081], ["Fe", "2i", 0.1937, 0.8331, 0.4885], ["Fe", "2i", 0.2231, 0.5718, 0.8735], ["Fe", "2i", 0.2328, 0.303, 0.7321], ["Mo", "2i", 0.2287, 0.8263, 0.2825], ["Mo", "2i", 0.2562, 0.5384, 0.0853], ["Mo", "2i", 0.265, 0.0628, 0.9074], ["Mo", "2i", 0.2546, 0.3156, 0.528], ["Mo", "2i", 0.3122, 0.7815, 0.6914], ["O", "2i", 0.067, 0.6653, 0.2634], ["O", "2i", 0.086, 0.3907, 0.1247], ["O", "2i", 0.1249, 0.1344, 0.5003], ["O", "2i", 0.1446, 0.8749, 0.8823], ["O", "2i", 0.1844, 0.0393, 0.2223], ["O", "2i", 0.1738, 0.7828, 0.1042], ["O", "2i", 0.2058, 0.7999, 0.6049], ["O", "2i", 0.1848, 0.8953, 0.3731], ["O", "2i", 0.1796, 0.1277, 0.9965], ["O", "2i", 0.1925, 0.5412, 0.4773], ["O", "2i", 0.2062, 0.5993, 0.7492], ["O", "2i", 0.2304, 0.279, 0.8444], ["O", "2i", 0.2136, 0.3525, 0.6247], ["O", "2i", 0.2703, 0.5203, 0.989], ["O", "2i", 0.2609, 0.0158, 0.7298], ["O", "2i", 0.4375, 0.2906, 0.3201], ["O", "2i", 0.4778, 0.7125, 0.272], ["O", "2i", 0.4848, 0.0318, 0.093], ["O", "2i", 0.4812, 0.4537, 0.1305], ["O", "2i", 0.4965, 0.7771, 0.4844]], "relaxed_in": "r²SCAN+U (U = 2.5 eV on Fe and 2.7 eV on Mo)", "starting_structure": "a measured one from the Crystallography Open Database"}, "ground_state": {"method": "r²SCAN+U", "program": "dft", "energy_above_hull_meV_per_atom": 9, "magnetic_order": "antiferromagnetic"}, "notes_on_the_results": {"notes": ["The anisotropy is not settled, since the electrons did not reach self-consistency.", "The remaining notes are on the crystal's structure and ground state.", "The crystal's relaxation moved far from the starting structure."]}, "run_times": {"this_calculation": ["r²SCAN single point with force-theorem magnetic anisotropy, with its SCF unconverged, 2 runs (120 atoms, 12 k-points, spin-polarised): 30 to 49 min each on 16 vCPUs.", "r²SCAN single point with force-theorem magnetic anisotropy, stopped by an error (120 atoms, 12 k-points, spin-polarised): 76 min on 32 vCPUs (Intel Xeon).", "Together these used 61 vCPU-hours."]}}